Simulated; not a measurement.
{"formula": "Cs2TeI2Br4", "space_group": "I4/mmm", "property": "spin–orbit splittings at the band edges", "method": {"name": "r²SCAN with spin–orbit coupling", "program": "dft", "known_error": "In our tests on 11 semiconductors with no atom heavier than tellurium, r²SCAN's split-off energies were typically 5% under the measured ones (in Carrier and Wei, arXiv:cond-mat/0403409), while its gaps are usually too narrow, and its spin splittings have had only one test against measurement (Sakano et al., arXiv:1205.3005)."}, "notes": ["The bands, and so the gap, were made self-consistent with spin–orbit coupling, with no atom moved.", "The crystal has an inversion, which with time reversal keeps every level twofold, so no band's spins are split.", "Coordinates of k are in the reciprocal axes of the conventional cell.", "The remaining notes are on the crystal's structure and ground state.", "The gap of a halide in r²SCAN+rVV10 is typically 25 to 35% too narrow, by our tests.", "With spin–orbit coupling a gap in r²SCAN+rVV10 is usually too narrow, so it needn't be nearer the real one than the gap without."], "values": {"r²SCAN_gap_without_the_coupling_eV": 1.61, "r²SCAN_gap_with_the_coupling_eV": 1.51, "valence_top_at": "zone-boundary point k = (0, 0, 1)", "conduction_bottom_at": "zone-boundary point k = (0.5, 0, 0.5)", "valence_spin_splitting_meV": 0, "valence_spin_splitting_coefficient_α_eV_Å": 0, "conduction_spin_splitting_meV": 0, "conduction_spin_splitting_coefficient_α_eV_Å": 0}, "measured": ["Measured on Cs2TeBr4I2 (alloy, Fm-3m): band gap 1.73 eV (300 K, UV-vis absorption).", "Measured on Cs2TeBr4I2 (alloy, Fm-3m): optical gap 1.73 eV (300 K, UV-visible absorption onset)."], "structure": {"cell": {"a": 7.948, "c": 11.041}, "sites": [["Cs", "4d", 0, 0.5, 0.25], ["Te", "2a", 0, 0, 0], ["I", "4e", 0, 0, 0.2658], ["Br", "8h", 0.242, 0.242, 0]], "relaxed_in": "r²SCAN+rVV10", "starting_structure": "a calculated one from the Open Quantum Materials Database"}, "ground_state": {"method": "r²SCAN+rVV10", "program": "dft", "energy_above_hull_meV_per_atom": 8, "magnetic_order": "none"}, "notes_on_the_results": {"notes": ["Without the coupling, neither edge is a threefold level that lies clear of the other bands, so no split-off energy is given.", "The remaining notes are on the crystal's structure and ground state.", "The crystal's relaxation began in space group I4/m with 9 atoms in the primitive cell, and ended within 0.03 Å of the higher symmetry of space group I4/mmm."]}, "run_times": {"this_property": ["r²SCAN single point, 2 runs (9 atoms): 7 s (3×3×3 k-mesh) and 12 s (5×5×5 k-mesh) on 4 vCPUs (AMD EPYC).", "r²SCAN single point with band energies, 2 runs (9 atoms, 3×3×3 k-mesh): 9 s (bands at 11 k-points) and 16 s (bands at 37 k-points) on 4 vCPUs.", "r²SCAN+SOC single point with band energies (9 atoms, 3×3×3 k-mesh, with a search for the band edges over many further k-points): 16 s on 16 vCPUs (Intel Xeon).", "Together these used 7.2 vCPU-minutes."]}}